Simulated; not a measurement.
{"material": "amorphous SiO₂/largely crystalline HfO₂ with an oxide layer of 75% Sr and 25% Ga", "family": "dipole layers between amorphous silica and largely crystalline hafnia", "design": {"dopant": "Sr", "codopant": "Ga", "share": 25}, "added_cations_1e14_per_cm2": {"Ga": 1.81, "Sr": 5.44}, "method": "Learned potentials made this structure. NEP89 quenched the two films, and PET-MAD relaxed them, and then, with every mass set to 25 u, melted the middle of the stack at 5000 K, held it at 3200 K for 4.5 ps, cooled it to 1400 K in 9 ps and then to 100 K, and relaxed it. r²SCAN at 500 eV (PAW, Γ point, dipole correction) then relaxed it for up to 12 steps, towards 0.12 eV/Å. Atoms tagged 0 stayed where the potentials put them, and those tagged 2 moved as one body. The undoped stacks' and crystalline oxides' values were calculated beforehand in the DFT code, with the same PAW files. A threshold shift is the vacuum step of a blank, which is the same stack with a layer of HfO₂, less this stack's.", "check_against_measurements": "This method missed its check: for six elements, differences between mean shifts were 0.32 V off, where 0.25 was allowed and predicting no change gives 0.44. That supports a large change's direction, and not its size. The other quantities are unchecked. No measured shift was compared for Ga. Measured with Sr alone, in other stacks: the most negative of five caps of unknown dose (Kirsch et al., Applied Physics Letters, 2008), whose shifts were 0.25 to 0.6 V in size (Sivasubramani et al., VLSI Symposium 2007).", "limits": "There is no silicon channel, gate metal or fixed charge, and the layer was put at the interface by hand. The potentials have no explicit long-range electrostatics. PET-MAD's energies favour large dipoles more than r²SCAN's do, so it probably exaggerates differences between layers. The slab's free faces can set its gap. The melt's height is fixed by an assumed volume for each oxide, which the added thickness mostly repeats.", "note": "This is one small glass. Its step scatters from glass to glass by 0.6 to 1.2 V, depending on the layer, so only the mean of many is a prediction. A state's shares are as the DFT code divides it among the atoms, and another division would give other shares.", "zero_of_the_shifts": "The blank only adds HfO₂ to HfO₂, which should shift nothing, yet its vacuum step lies 0.26 ± 0.05 V from that of the stack with no layer, for an unknown cause. So the zero of these shifts is unsure by about that much, and those from the blank were mostly more negative than the measured ones.", "threshold_shift_of_all_cells_V": {"mean": -0.777, "standard_error": 0.074, "cells": 128, "mean_from_the_stack_with_no_layer": -0.512}, "r2SCAN": {"vacuum_step_hafnia_less_silica_eV": -1.428, "slab_gap_eV": 3.701, "highest_filled_state_shares": {"Si": 0.06, "O": 0.92, "Hf": 0.0, "Sr": 0.02, "Ga": 0.0}, "lowest_empty_state_shares": {"Si": 0.0, "O": 0.4, "Hf": 0.6, "Sr": 0.0, "Ga": 0.0}, "threshold_shift_V": -0.484, "largest_force_left_eV_per_angstrom": 0.064, "dopants": {"Ga": {"effective_coordination_number": 3.99, "oxygen_bond_angstrom": 1.878, "share_of_its_oxygens_on_Si": 0.17, "share_of_its_oxygens_on_Hf": 0.5}, "Sr": {"effective_coordination_number": 4.88, "oxygen_bond_angstrom": 2.486, "share_of_its_oxygens_on_Si": 0.72, "share_of_its_oxygens_on_Hf": 0.31}}, "Si_O_Si_bridges": 42, "oxygens_on_one_Si": 12, "O_O_bonds": 0}, "structure_from_the_learned_potentials": {"cell_angstrom": [10.5, 10.5, 29.0], "elements": "Si Si O O O O Si Si O Si Si Si O O Si O O O O O Si Si Si O Si Si O O Si Si O Si O O O O O Si Si O O O O O O O O O O O Si O Si O O O Si O O O Si O O O O O O O O Si Si O O O O O O O O Hf Hf O Hf Hf O O Hf O O Hf Hf O O O Hf O O O O O O O Hf O O Hf Hf Hf Hf O O Hf Hf O O O Hf Hf O O O O O O Hf O O Hf Hf O O O O Hf O O Hf O O O Hf O Hf O Sr O Sr O Sr O Sr O O O Sr Ga Sr O O O Ga", "tags": "01010001011101111101010101100000111011110001101110110101101000011001101012222211222222211221121212121111111222211221222111212212121221111122111111111111111111111", "positions_angstrom": [[0.085, 1.847, 6.314], [1.019, 8.086, 9.281], [5.733, 1.923, 8.977], [9.398, 5.725, 16.311], [9.48, 2.924, 5.683], [9.494, 8.159, 6.254], [8.336, 3.964, 6.31], [0.244, 2.177, 11.425], [6.788, 7.422, 6.024], [3.504, 4.267, 11.1], [6.787, 1.688, 10.219], [4.244, 3.961, 15.202], [6.843, 3.628, 5.735], [9.472, 1.668, 12.182], [4.444, 8.426, 11.424], [2.406, 5.338, 11.203], [3.414, 9.761, 11.671], [1.102, 3.221, 12.387], [8.656, 5.58, 6.205], [6.773, 7.576, 14.711], [0.212, 9.227, 6.605], [9.461, 4.433, 15.325], [4.4, 2.756, 8.582], [8.312, 5.937, 10.689], [8.275, 7.118, 6.686], [8.726, 7.149, 9.773], [6.733, 0.199, 10.78], [4.267, 8.167, 5.243], [3.259, 9.254, 5.993], [3.869, 7.798, 8.361], [1.657, 8.867, 5.882], [5.261, 3.991, 5.996], [2.855, 4.0, 14.393], [6.083, 8.592, 11.857], [0.336, 4.429, 14.449], [4.216, 2.88, 5.371], [1.235, 8.835, 10.663], [5.258, 3.374, 12.393], [1.776, 10.005, 11.615], [3.538, 3.494, 9.677], [1.594, 2.156, 5.765], [10.28, 0.24, 6.118], [2.362, 7.375, 8.789], [4.579, 8.08, 9.811], [1.332, 0.968, 11.066], [8.092, 7.309, 8.306], [8.232, 1.8, 9.538], [5.1, 4.783, 11.555], [5.454, 3.662, 14.006], [3.715, 9.208, 7.563], [1.429, 3.274, 14.013], [8.358, 8.611, 10.392], [5.203, 6.975, 5.922], [4.017, 7.359, 12.499], [8.313, 3.641, 7.89], [8.423, 9.655, 12.71], [7.429, 9.411, 11.42], [0.012, 2.103, 7.916], [10.363, 6.983, 9.557], [4.516, 6.73, 7.362], [3.172, 1.799, 6.042], [5.078, 5.465, 5.296], [3.427, 1.845, 7.653], [0.9, 9.681, 13.009], [10.266, 3.166, 10.121], [3.462, 0.288, 5.486], [4.916, 3.97, 7.608], [4.434, 5.453, 15.922], [6.484, 2.555, 11.652], [9.313, 2.744, 8.784], [9.896, 8.95, 13.269], [0.502, 9.185, 8.224], [0.057, 0.556, 17.781], [4.228, 4.238, 21.944], [1.751, 2.482, 23.702], [4.56, 5.988, 23.756], [9.81, 2.48, 23.757], [1.751, 5.985, 23.703], [2.889, 4.146, 18.098], [9.504, 5.984, 18.334], [3.117, 9.484, 22.229], [7.0, 9.486, 23.701], [5.705, 7.734, 23.331], [0.454, 4.23, 23.332], [4.228, 0.736, 21.945], [1.7, 7.735, 21.744], [0.453, 7.731, 23.331], [2.816, 9.451, 20.046], [8.106, 2.493, 20.136], [0.456, 0.731, 23.332], [8.368, 9.483, 22.229], [0.174, 4.261, 18.104], [5.215, 7.56, 18.32], [9.48, 0.732, 21.944], [4.012, 2.372, 18.268], [6.95, 7.731, 21.744], [0.388, 6.03, 19.863], [1.751, 9.483, 23.702], [0.245, 9.534, 19.845], [7.002, 5.986, 23.704], [5.518, 5.042, 18.596], [2.801, 0.699, 18.071], [6.889, 4.141, 19.696], [2.703, 7.776, 17.982], [5.554, 2.524, 19.615], [1.366, 7.83, 19.591], [1.486, 4.175, 19.618], [3.116, 5.987, 22.229], [5.703, 0.734, 23.332], [4.559, 9.484, 23.756], [6.998, 2.483, 23.701], [4.102, 9.38, 18.385], [9.172, 9.499, 18.196], [9.811, 5.981, 23.754], [1.7, 4.234, 21.746], [8.167, 4.547, 14.345], [8.367, 2.481, 22.23], [8.367, 5.982, 22.229], [4.557, 2.487, 23.757], [8.088, 9.435, 19.96], [2.837, 2.456, 20.057], [7.552, 9.486, 16.828], [9.478, 4.23, 21.945], [8.12, 4.222, 18.146], [3.117, 2.486, 22.229], [6.95, 0.733, 21.745], [0.316, 2.395, 19.693], [5.702, 4.235, 23.333], [9.433, 2.533, 18.107], [6.947, 4.235, 21.746], [7.924, 5.97, 20.13], [1.7, 0.736, 21.744], [9.478, 7.733, 21.942], [6.78, 7.802, 19.621], [4.332, 9.498, 16.323], [2.954, 5.986, 20.004], [6.733, 0.816, 19.618], [9.805, 7.428, 12.887], [4.229, 7.736, 21.942], [9.81, 9.481, 23.756], [1.381, 0.686, 19.585], [10.472, 7.847, 18.021], [3.836, 5.978, 18.168], [5.593, 9.549, 19.803], [0.171, 5.512, 11.737], [1.295, 1.877, 14.706], [8.082, 1.982, 13.945], [9.62, 9.334, 14.859], [7.08, 6.21, 12.672], [3.758, 2.882, 12.084], [4.348, 7.686, 14.719], [4.463, 2.822, 16.324], [8.117, 0.948, 18.212], [8.004, 7.428, 18.124], [6.916, 5.819, 16.381], [7.747, 9.088, 14.983], [1.376, 10.458, 15.778], [6.663, 0.159, 14.693], [5.398, 0.717, 17.933], [9.326, 2.956, 16.091], [5.952, 10.464, 16.334]]}, "structure_after_r2SCAN": {"cell_angstrom": [10.5, 10.5, 29.0], "elements": "Si Si O O O O Si Si O Si Si Si O O Si O O O O O Si Si Si O Si Si O O Si Si O Si O O O O O Si Si O O O O O O O O O O O Si O Si O O O Si O O O Si O O O O O O O O Si Si O O O O O O O O Hf Hf O Hf Hf O O Hf O O Hf Hf O O O Hf O O O O O O O Hf O O Hf Hf Hf Hf O O Hf Hf O O O Hf Hf O O O O O O Hf O O Hf Hf O O O O Hf O O Hf O O O Hf O Hf O Sr O Sr O Sr O Sr O O O Sr Ga Sr O O O Ga", "tags": "01010001011101111101010101100000111011110001101110110101101000011001101012222211222222211221121212121111111222211221222111212212121221111122111111111111111111111", "positions_angstrom": [[0.085, 1.847, 6.314], [0.987, 8.04, 9.255], [5.733, 1.923, 8.977], [9.196, 5.414, 16.207], [9.48, 2.924, 5.683], [9.494, 8.159, 6.254], [8.336, 3.964, 6.31], [0.16, 2.07, 11.421], [6.788, 7.422, 6.024], [3.472, 4.143, 11.149], [6.8, 1.59, 10.161], [4.174, 3.596, 15.167], [6.843, 3.628, 5.735], [9.372, 1.569, 12.149], [4.344, 8.4, 11.418], [2.368, 5.194, 11.343], [3.295, 9.706, 11.665], [1.044, 3.054, 12.409], [8.656, 5.58, 6.205], [6.555, 7.382, 14.44], [0.212, 9.227, 6.605], [9.324, 4.157, 15.195], [4.4, 2.756, 8.582], [8.355, 5.65, 10.518], [8.275, 7.118, 6.686], [8.725, 6.965, 9.733], [6.783, 0.051, 10.573], [4.267, 8.167, 5.243], [3.259, 9.254, 5.993], [3.869, 7.798, 8.361], [1.657, 8.867, 5.882], [5.261, 3.991, 5.996], [2.822, 3.875, 14.331], [5.942, 8.62, 11.885], [0.295, 4.226, 14.495], [4.216, 2.88, 5.371], [1.125, 8.731, 10.678], [5.214, 3.151, 12.384], [1.661, 9.909, 11.616], [3.54, 3.51, 9.669], [1.594, 2.156, 5.765], [10.28, 0.24, 6.118], [2.362, 7.375, 8.789], [4.569, 8.078, 9.807], [1.218, 0.855, 11.043], [8.092, 7.309, 8.306], [8.239, 1.764, 9.493], [5.069, 4.62, 11.655], [5.4, 3.316, 14.012], [3.715, 9.208, 7.563], [1.393, 3.1, 14.02], [8.225, 8.295, 10.526], [5.203, 6.975, 5.922], [3.884, 7.268, 12.401], [8.313, 3.641, 7.89], [8.318, 9.573, 12.67], [7.326, 9.292, 11.383], [0.012, 2.103, 7.916], [10.359, 6.9, 9.496], [4.516, 6.73, 7.362], [3.172, 1.799, 6.042], [5.078, 5.465, 5.296], [3.427, 1.845, 7.653], [0.757, 9.57, 13.002], [10.244, 3.116, 10.145], [3.462, 0.288, 5.486], [4.916, 3.97, 7.608], [4.441, 4.997, 16.017], [6.442, 2.359, 11.629], [9.313, 2.744, 8.784], [9.762, 8.811, 13.224], [0.502, 9.185, 8.224], [-0.261, 0.182, 17.623], [3.941, 3.808, 21.751], [1.464, 2.052, 23.509], [4.273, 5.557, 23.563], [9.523, 2.05, 23.563], [1.464, 5.555, 23.509], [2.764, 3.777, 17.975], [9.235, 5.575, 18.249], [2.83, 9.054, 22.036], [6.713, 9.056, 23.507], [5.418, 7.303, 23.137], [0.167, 3.8, 23.138], [3.941, 0.305, 21.752], [1.413, 7.305, 21.55], [0.166, 7.301, 23.137], [2.531, 9.03, 19.842], [7.822, 2.085, 19.943], [0.169, 0.3, 23.138], [8.081, 9.053, 22.036], [-0.098, 3.856, 17.958], [4.984, 7.27, 17.797], [9.193, 0.302, 21.751], [3.694, 1.901, 18.072], [6.663, 7.301, 21.55], [0.148, 5.605, 19.716], [1.464, 9.053, 23.509], [-0.056, 9.123, 19.684], [6.715, 5.556, 23.51], [5.331, 5.298, 19.192], [2.47, 0.254, 17.87], [6.637, 3.763, 19.519], [2.452, 7.301, 17.826], [5.295, 2.223, 19.268], [1.088, 7.413, 19.424], [1.251, 3.779, 19.432], [2.83, 5.557, 22.036], [5.416, 0.303, 23.138], [4.272, 9.054, 23.562], [6.711, 2.053, 23.508], [3.805, 8.965, 18.16], [8.851, 9.073, 18.034], [9.524, 5.551, 23.56], [1.413, 3.804, 21.553], [8.134, 4.342, 14.101], [8.08, 2.051, 22.037], [8.08, 5.552, 22.035], [4.27, 2.057, 23.564], [7.763, 9.056, 19.763], [2.558, 2.009, 19.863], [7.222, 9.071, 16.647], [9.191, 3.799, 21.752], [7.765, 3.844, 17.907], [2.83, 2.056, 22.036], [6.663, 0.303, 21.551], [0.035, 1.999, 19.513], [5.415, 3.805, 23.139], [9.158, 2.126, 17.926], [6.66, 3.805, 21.553], [7.834, 5.506, 19.957], [1.413, 0.306, 21.551], [9.191, 7.302, 21.748], [6.372, 7.249, 19.398], [3.954, 9.203, 16.054], [2.648, 5.596, 19.852], [6.456, 0.369, 19.418], [9.688, 7.297, 12.808], [3.942, 7.306, 21.749], [9.523, 9.051, 23.562], [1.062, 0.267, 19.407], [10.183, 7.433, 17.895], [3.673, 5.64, 18.09], [5.279, 9.047, 19.593], [0.108, 5.336, 11.731], [1.361, 1.713, 14.74], [7.887, 1.757, 13.863], [9.426, 9.118, 14.812], [7.057, 6.081, 12.45], [3.717, 2.693, 12.026], [4.053, 7.238, 14.641], [4.25, 2.35, 16.173], [7.796, 0.565, 18.001], [7.724, 7.039, 18.0], [6.824, 5.744, 16.101], [7.52, 8.896, 14.788], [1.22, 10.185, 15.637], [6.436, -0.048, 14.579], [5.078, 0.249, 17.792], [9.123, 2.657, 15.902], [5.62, 10.077, 16.134]]}, "run_times": ["melt and quench of 2 cells with the learned potential PET-MAD, 64 runs (161 atoms): 2,079 to 7,228 s each on 4 vCPUs (AMD EPYC, Intel Xeon).", "r²SCAN relaxation, 128 runs (161 atoms): 100 to 903 s each on 16 vCPUs (AMD EPYC, Intel Xeon).", "HSE06 single point, 4 runs (161 atoms): 386 to 603 s each on 16 vCPUs (AMD EPYC)."]}